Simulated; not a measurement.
{"formula": "AgAuZn2", "space_group": "P4/mmm", "property": "plasma frequency and Fermi velocity", "method": {"name": "r²SCAN", "program": "The DFT code and BoltzTraP2 26.3.1", "known_error": "In our tests on 28 metals, its plasma frequencies missed the measured ones by 13% in the median and were mostly too high, most of all in the magnets Fe and FeSn, at 1.7 and 2.6 times the measured."}, "notes": ["BoltzTraP2 interpolated the bands from 294 irreducible k-points. The sums over the Fermi surface are at 300 K, without spin–orbit coupling. The plasma frequency is Drude's, unscreened. All electrons are taken to have one mean free path λ, which isn't calculated. Correlations that make electrons heavier are left out."], "values": {"plasma_frequency_eV": 9.14, "rms_fermi_velocity_1e5_m_per_s": 14.7, "resistivity_times_mean_free_path_1e-16_ohm_m2": 8.81, "lowest_plasma_frequency_eV": 8.86, "highest_plasma_frequency_eV": 9.28, "resistivity_times_mean_free_path_along_best_axis_1e-16_ohm_m2": 8.48, "resistivity_times_mean_free_path_along_worst_axis_1e-16_ohm_m2": 9.54}, "structure": {"cell": {"a": 4.288, "c": 3.382}, "sites": [["Ag", "1a", 0, 0, 0], ["Au", "1c", 0.5, 0.5, 0], ["Zn", "2e", 0, 0.5, 0.5]], "relaxed_in": "r²SCAN", "starting_structure": "a calculated one from the Alexandria database"}, "ground_state": {"method": "r²SCAN", "program": "dft", "energy_above_hull_meV_per_atom": 19, "magnetic_order": "none"}, "notes_on_the_results": {"notes": ["The plasma frequency is 9.28 eV in the ab plane and 8.86 along c, with a root mean square of 9.14. On their own k-mesh, these sums have 0.23 states per eV and atom at the Fermi level.", "The resistivity times λ is 8.48 × 10⁻¹⁶ Ω m² in the ab plane and 9.54 along c, with a harmonic mean of 8.81.", "The remaining notes are on the crystal's structure and ground state.", "The crystal's relaxation began in space group Cmmm with 4 atoms in the primitive cell, and ended within 0.03 Å of the higher symmetry of space group P4/mmm.", "The crystal lies 19 meV per atom above another structure of this formula, a measured one (COD 2310025) in space group Fm-3m."]}, "run_times": {"this_property": ["r²SCAN single point with band energies, 3 runs (4 atoms, 686 k-points): from 10 s (bands at 120 k-points) to 17 s (bands at 320 k-points) on 4 vCPUs (Intel Xeon), summing to 42 s.", "BoltzTraP2, band interpolation and Boltzmann transport, 2 runs (4 atoms, 4 bands): 10 s (120 irreducible k-points) and 11 s (294 irreducible k-points) on 4 vCPUs (AMD EPYC).", "Together these used 4.2 vCPU-minutes."]}}